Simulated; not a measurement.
{"formula": "HfPd4In3", "space_group": "I4/mmm", "property": "optical response and colour of a metal", "method": {"name": "r²SCAN", "program": "dft", "known_error": "In our tests on 21 metals, its reflectance near 633 nm missed the measured one by 4 percentage points in the median, but by 19 to 28 in copper, TiN and AuAl₂, and in an earlier test by 38 in VN."}, "notes": ["The spectrum is that of independent particles, without local fields or spin–orbit coupling. The free electrons' damping isn't calculated, but taken as 0.1 eV. The transitions between bands are smeared by 0.1 eV, and their lifetimes, which would smooth peaks and dips, are left out.", "A reflectance is a flat surface's at normal incidence, and the colour is that of its mirror reflection in daylight. They and ε are means over polarisations. The film is free-standing and has that mean ε, and the sunlight is AM1.5G. The sphere is far smaller than the wavelength, and a value for a range is a mean over photon energy.", "The lowest plasmon is taken as the first energy at which ε₁ rises through zero with an ε₂ under 2, or under 5 if that zero is sharp. The strongest peak of energy loss can lie far higher. Over 8 eV ε₁ often grazes zero, so the plasmon can be many eV wide, and another zero could have counted. Its energy hasn't been tested against measurement."], "structure": {"cell": {"a": 4.652, "c": 12.958}, "sites": [["Hf", "2a", 0, 0, 0], ["Pd", "8g", 0, 0.5, 0.1223], ["In", "2b", 0, 0, 0.5], ["In", "4e", 0, 0, 0.2502]], "relaxed_in": "r²SCAN", "starting_structure": "a calculated one from the Alexandria database"}, "values": {"unscreened_plasma_energy_of_free_electrons_eV": 4.87, "least_unscreened_plasma_energy_over_polarisations_eV": 2.51, "polarisation_of_plasmon_and_onset": "across c", "lowest_plasmon_eV": 12.73, "interband_onset_eV": null, "reflectance_percent": {"450 nm": 45, "550 nm": 55, "633 nm": 55, "650 nm": 56}, "permittivity_at_633_nm": {"ε1": -5.2, "ε2": 19}, "interband_ε2": {"0.5 eV": 28, "0.75 eV": 38, "1 eV": 32, "1.25 eV": 25, "1.5 eV": 25, "2 eV": 18, "3 eV": 12, "5 eV": 8.4}, "plasmonic_quality_−ε1/ε2_at_633_nm": 0.28, "colour_CIELAB": {"L*": 78, "a*": -2, "b*": 8, "C*": 8}, "sunlight_absorbed_by_an_opaque_piece_percent": 41, "daylight_through_a_10_nm_film_percent": 28, "width_of_hyperbolic_range_eV": 0.0, "absorption_of_a_small_sphere_in_water_um2_per_um3": {"400 to 700 nm": 18, "700 to 1350 nm": 6.1}, "mean_interband_ε2_from_800_to_2500_nm": 31}, "ground_state": {"method": "r²SCAN", "program": "dft", "energy_above_hull_meV_per_atom": 17, "magnetic_order": "none"}, "notes_on_the_results": {"notes": ["The free electrons' plasma energy is 4.87 eV (5.7 across c and 2.5 along c). The plasmon is given for light polarised across c, where the crystal conducts best. That polarisation's ε₁ first rises through zero at 1.79 eV, but with an ε₂ of 14 that is too damped to count as a plasmon. The lowest zero that is sharp, or has little loss, is the plasmon at 12.73 eV.", "Up to 8 eV, the mean ε₂ of the transitions between bands has a local peak of 39 at 0.8 eV. For light polarised across c, the ε₂ of the transitions between bands is already over 1 at 0.3 eV, the lowest energy that is looked at, so no onset is given. A clear window, in which it stays under 1 just above the plasmon, is looked for only where the plasmon lies under 5 eV.", "At 633 nm, by axis, ε is 0.47 + 14i across c and −17 + 28i along c. Depending on the polarisation, it reflects 48% across c and 71% along c, a contrast of 24 points by the unrounded values.", "The absorption of a small sphere of it in water has no strong, clear peak between 0.5 and 5 eV, but rises to 54 μm² per μm³ by 5 eV. The sphere's plasmon needs ε₁ near −3.5 and a small ε₂.", "From 2.43 eV to 3.75 eV, ε₁ is negative for one polarisation and positive for another, and that is the widest of several such stretches. But to count as hyperbolic it has to be larger in size than ε₂ in both, and no such range is 0.05 eV wide. Within that stretch it comes nearest at 3.00 eV, where ε is 3.0 + 12i across c and −2.4 + 10i along c."]}, "run_times": {"this_property": ["r²SCAN single point with independent-particle optics (8 atoms, 512 k-points, 67 empty bands, k·p interpolation between the k-points): 19 min on 4 vCPUs (AMD EPYC)."]}}